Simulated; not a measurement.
{"step": "SiFI3* → SiI3* + F*", "face": "CsCl-type RuSi(110)", "about": "Part of a network of reactions for the thermal atomic layer deposition of RuSi on itself. The slab was cut from the crystal at rev-vdW-DF2's lattice (a = 2.931 Å), and is 6.3 Å thick, with its lowest 50% of atoms held and Ru and Si outermost. In rev-vdW-DF2 it had the lowest surface energy of 8 endings of 5 low-index faces that aren't polar, each in its smallest cell, at chemical potentials midway between those of the film's equilibria with its two neighbouring solids. In rev-vdW-DF2's tests of this slab with Cl, CO and an adatom, a finer k-mesh than the energies' moved an energy of adsorption by up to 0.03 eV (1.5%), a wider cell (where the site was the same) by 0.02 eV (1.1%), and more held layers by 0.04 eV (2.2%), where the percentages are of those energies' mean size. The film is taken to be this form of the crystal, though it may grow in another, or be amorphous.", "method": "Plane-wave PAW DFT in our DFT code. rev-vdW-DF2 made the structures and vibrations, from starts that learned potentials proposed, and r²SCAN+rVV10, optB88-vdW and RPBE are single points on those structures. optB88-vdW is close kin to rev-vdW-DF2, so their agreement shows little, and RPBE has no dispersion, so it binds large fragments too weakly. A star marks what is adsorbed. Each fragment is alone in its cell on a clean face, where a film that grows is crowded and rough. Energies are electronic, with no zero-point energy unless they say so. The slab is Ru32Si32, with its lowest 32 atoms held, in a cell of 0.97 nm² by 25 Å, with a dipole correction. Its k-mesh is 2×2 shifted for structures and 3×3 for energies, which are extrapolated from a Gaussian smearing of 0.2 eV. Each energy had a search for lower electronic states. rev-vdW-DF2's also tested for a magnet, and the other methods have spin only where it found one. Wavenumbers are with the slab held still, so by the reduced mass the stretch of a bond to one of its atoms is too low, by up to about half where that atom is much the lighter. Reactants and products are each at their lowest found, and apart, from runs that aren't among those timed here. For a metal complex that any cycle doses, a whole silane, H2, O2, O3 and N2O, that is only among the forms in which it lands from the gas. Free molecules and solids were relaxed in rev-vdW-DF2 too, in cells and meshes of their own, and each method has one cutoff for them and the slab. Atoms count as bonded within 1.22 times the sum of their covalent radii plus 0.1 Å, and hollows of different stacking aren't told apart.", "search": "The learned potential PET-MAD began 36 scans and 80 guesses with the bonds half made, and refined the lowest. Another learned potential climbed from 32 copies of the lowest tops. DFT tried 3 of the lowest paths, and a lower one may exist. Moves between sites and conformers are taken to be faster than the step. One calculator jumped between all these structures, which is the likely cause of any warning on its trajectory's energy.", "known_errors": ["Against 15 barriers of small molecules on Ru, Rh, Ir and NiAl, derived from measurements (three are those of functionals that match molecular beams, one of them RPBE), the mean absolute error was 0.41 eV (46% of the mean size) in rev-vdW-DF2, 0.50 (55%) in r²SCAN+rVV10, 0.35 (39%) in optB88-vdW and 0.16 (18%) in RPBE. On average rev-vdW-DF2 put the 7 from the gas 0.56 eV (77%) too low, the 5 splittings on the surface 0.29 eV (31%) too low and the 3 recombinations 0.28 eV (22%) too high. In rev-vdW-DF2, 29 differences between them of over 0.2 eV (0.87 on average) were 58% off, and 86% had the right sign. So rev-vdW-DF2 missed our pass mark (0.2 eV and 25%, with differences under 50% off and 85% right in sign). RPBE met it. Trends between faces are barely tested. No measured case had a halogen, a precursor or a large ligand, or was on Mo or a silicide.", "A random 162 steps were searched again on PET-MAD alone, about three times as hard and from another seed. In rev-vdW-DF2 its top was over 0.1 eV lower (about 14% of a typical barrier) in 24, and that much higher in 11. Only 10 of the lower ones were converged saddles that lead to the products, and those were at most 0.5 eV lower.", "As a test of the program alone, VASP made r²SCAN+rVV10 single points on the same structures for 1099 steps of smaller fragments without spin. Its barriers differed from our DFT code's by a mean 0.004 eV (0.6% of their mean size), and by at most 0.03."], "outcome": "On the lowest proposed path DFT couldn't converge this step's saddle, so the barrier is only an estimate, which may be too high or too low. The top is no stationary point: DFT relaxed it with its reacting coordinates held where PET-MAD's path was highest, and with springs on any other bond within the adsorbate that was about to part. Its distances from the slab were held too, as a first relaxation slid away from that point or was otherwise unsound. ", "reaction_energy_eV": {"rev-vdW-DF2": -0.96, "r²SCAN+rVV10": -0.9, "optB88-vdW": -1.04, "RPBE": -0.94, "range": "0.14 eV, 15% of their mean size (0.14 eV without RPBE)", "signs": "agree"}, "in_rev-vdW-DF2": {"apart": {"SiFI3*": "I to 1 Ru (×2)", "F*": "F to 1 Si", "SiI3*": "I to 1 Ru (×2); Si to 1 Ru"}, "at_the_top": {"bonds_to_the_slab_Å": {"F1–Ru(s)": [2.12], "Si2–Si(s)": [2.4], "I3–Ru(s)": [2.83, 3.07], "I4–Ru(s)": [2.75], "I5–Ru(s)": [2.76]}, "own_bonds_Å": {"Si2–I3": 3.0, "Si2–I4": 2.86, "Si2–I5": 2.77}, "bader_charges_e": {"F1": -0.71, "Si2": 0.7, "I3": -0.24, "I4": -0.26, "I5": -0.25}, "work_function_eV": {"clean": 5.14, "with_it": 4.96}, "d_band_centre_of_the_bonded_atoms_when_clean_eV": -1.33, "largest_move_of_a_slab_atom_Å": 0.16, "wavenumbers_cm-1": "175i 26 34 35 40 51 72 94 101 109 118 145 188 274 343", "structure_Å": "F1 0.00 0.00 1.91; Si2 -0.08 2.33 2.29; I3 -0.13 5.32 2.44; I4 -2.89 1.97 2.70; I5 2.65 2.09 2.71; Ru(s) 0.67 -0.30 -0.08; Si(s) -0.21 2.18 -0.10; Ru(s) 0.65 6.86 -0.10; Ru(s) -1.10 4.60 -0.12; Ru(s) -2.75 2.10 -0.04; Ru(s) 2.35 2.14 -0.03"}}, "notes": ["SiFI3* is taken as it lands from the gas, with no full bond from its Si to the slab. A form with one may be much lower, and may be the one in which it lands on another face.", "Past the top further bonds part, to give SiI2* + F* + I*, so the path doesn't end at the equation's products, and any backward rate follows only from detailed balance.", "In RPBE the reactant lies above the free molecule at this structure, so that method's rates here mean little."], "run_times": ["a search for a fragment's poses with the learned potential PET-MAD (69 atoms): 655 s on 16 vCPUs (Intel Xeon).", "a search for a step's saddles with the learned potential PET-MAD (69 atoms): 2,372 s on 16 vCPUs (AMD EPYC).", "rev-vdW-DF2 search for a saddle and its ends in our DFT code, with the learned potential PET-MAD choosing the steps, 3 runs (69 atoms): 252 to 4,230 s each on 16 vCPUs (AMD EPYC, Intel Xeon).", "rev-vdW-DF2 relaxation of a slab in our DFT code (64 atoms): 22 s on 16 vCPUs (AMD EPYC).", "rev-vdW-DF2 single point on a slab in our DFT code, with a search for lower electronic states, 3 runs (64 to 69 atoms): 13 to 247 s each on 16 vCPUs (AMD EPYC).", "r²SCAN+rVV10 single point on a slab in our DFT code, with a search for lower electronic states, 2 runs (64 to 69 atoms): 79 to 154 s each on 16 vCPUs (AMD EPYC, Intel Xeon).", "optB88-vdW single point on a slab in our DFT code, with a search for lower electronic states, 2 runs (64 to 69 atoms): 22 to 42 s each on 16 vCPUs (AMD EPYC, Intel Xeon).", "RPBE single point on a slab in our DFT code, with a search for lower electronic states, 2 runs (64 to 69 atoms): 19 to 64 s each on 16 vCPUs (AMD EPYC, Intel Xeon).", "searches for saddles and their ends with a learned potential, and not DFT (69 atoms): 21 s on one shared H100.", "rev-vdW-DF2 relaxation of a held top in our DFT code, with the learned potential PET-MAD choosing the steps (69 atoms): 68 s on 16 vCPUs (AMD EPYC).", "rev-vdW-DF2 force constants of an adsorbate by finite differences in our DFT code (69 atoms): 237 s on 16 vCPUs (AMD EPYC)."]}